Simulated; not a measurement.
{"formula": "TiMnC", "space_group": "P-62m", "property": "relaxed structure and formation energy", "method": {"name": "r²SCAN", "program": "dft", "known_error": "On alloys and other crystals with few anions or none in our tests, it missed measured formation enthalpies by 0.05 eV per atom and volumes by 1.5% on average. Its competing phases and elements may have used any of our builds. Put on one zero, their energies agreed within 0.13 meV per atom in nine of ten, but about one magnetic run in fifty ended in another state."}, "notes": ["The hull is built from a list of measured and predicted phases of these elements, in the same method. Most of those were relaxed by a learned potential and then loosely by DFT, which in a few left the potential's cell as it was.", "In our tests the cohesive energies of 22 transition metals missed by 0.4 eV per atom on average, and a compound carries its elements' errors in proportion.", "The states at the Fermi level are averaged over about 0.1 eV.", "A label such as C1 counts that element's sites, in the structure's order.", "Our list of phases has no other structure of this formula, so none was compared."], "caution": "Some of these results are doubtful; see the notes after them.", "values": {"formation_energy_eV_per_atom": -0.424, "energy_above_hull_meV_per_atom": 229, "cohesive_energy_eV_per_atom": 5.6, "band_gap_eV": 0.0, "states_at_fermi_level_per_eV_per_atom": 0.27, "unenhanced_sommerfeld_coefficient_mJ_per_K2_per_mol_of_atoms": 0.63, "density_g_per_cm3": 6.64, "volume_Å3_per_atom": 9.57, "magnetic_order": "none", "dimensions_of_bonding": 3, "is_polar": false, "nearest_neighbours_Å": {"Mn–C": 2.05, "Ti–C": 2.29}, "neighbours": {"Ti": "5 C (4 at 2.29 and 1 at 2.38 Å), 6 Mn (2 at 2.49 and 4 at 2.54 Å) and 6 Ti (2 at 2.93 and 4 at 3.06 Å)", "Mn": "4 C (2 at 2.05 and 2 at 2.24 Å), 6 Ti (2 at 2.49 and 4 at 2.54 Å) and 4 Mn (2 at 2.50 and 2 at 2.93 Å) [MnC₄ tetrahedron, angles 91 to 118°]", "C1": "6 Mn at 2.05 Å and 3 Ti at 2.38 Å [CMn₆Ti₃ tricapped trigonal prism]", "C2": "3 Mn at 2.24 Å and 6 Ti at 2.29 Å"}, "lowest_mixture_of_other_formulas": [{"formula": "TiC", "space_group": "Fm-3m", "share_of_atoms": 0.667, "formation_energy_eV_per_atom": -0.98, "structure_is_from": "the Materials Project"}, {"formula": "Mn", "share_of_atoms": 0.333}], "energy_above_that_mixture_meV_per_atom": 229}, "structure": {"cell": {"a": 5.829, "c": 2.926}, "sites": [["Ti", "3f", 0.4077, 0, 0], ["Mn", "3g", 0.7526, 0, 0.5], ["C", "1a", 0, 0, 0], ["C", "2d", "1/3", "2/3", 0.5]], "relaxed_in": "r²SCAN", "before_relaxation": {"source": "a guess, made by putting other elements into a known structure and scaling its cell", "space_group": "P-62m", "cell": {"a": 5.494, "c": 3.386}, "sites": [["Ti", "3f", 0.4351, 0, 0], ["Mn", "3g", 0.7572, 0, 0.5], ["C", "1a", 0, 0, 0], ["C", "2d", "1/3", "2/3", 0.5]]}}, "notes_on_the_results": {"notes": ["DFT reaches this structure both by itself and after a learned potential has taken the relaxation's first steps. No distortion of lower symmetry was looked for, except any that an order of spins or orbitals brings, so the crystal may be unstable against one.", "The crystal's relaxation moved far from the starting structure.", "Through its 5 C, Ti shares edges with 6 Ti and 6 Mn, and corners with 10 Ti (Ti–C–Ti 120 to 135°) and 6 Mn. Through its 4 C, Mn shares edges with 6 Ti and 2 Mn, and corners with 6 Ti and 10 Mn (Mn–C–Mn 91 to 139°).", "The formation energy is relative to ω-Ti (lower in r²SCAN than its usual form), antiferromagnetic δ-Mn (lower in r²SCAN than its usual form) and graphite.", "No lower state came from starting with parallel or opposed spins."]}, "run_times": {"relaxation_and_ground_state": ["The learned potential PET-OMat, first guess at the structure, which DFT may not use (9 atoms): 14 s on 4 vCPUs (AMD EPYC).", "r²SCAN single point, 13 runs: from 9 s (9 atoms, 637 k-points, light settings) to 45 s (9 atoms, 1,296 k-points, spin-polarised) on 4 vCPUs (AMD EPYC), summing to 4.4 min.", "r²SCAN single point, 13 runs (spin-polarised, light settings): from 13 s (18 atoms, 7×7×7 k-mesh) to 47 s (18 atoms, 384 k-points) on 16 vCPUs, summing to 5.8 min.", "r²SCAN relaxation, 4 runs (9 atoms): from 8 s (225 k-points, 2 steps) to 30 s (200 k-points, spin-polarised, 9 steps) on 4 vCPUs (AMD EPYC), summing to 85 s.", "r²SCAN relaxation, 8 runs: from 14 s (9 atoms, 432 k-points, spin-polarised, 8 steps) to 46 s (18 atoms, 210 k-points, spin-polarised, 10 steps) on 16 vCPUs (AMD EPYC), summing to 3.9 min.", "r²SCAN single point, 6 runs (9 atoms, spin-polarised): from 28 s (175 k-points) to 52 s (686 k-points, light settings) on 4 vCPUs (AMD EPYC), summing to 4.0 min.", "r²SCAN single point with band energies (9 atoms, 637 k-points, bands at 212 k-points): 26 s on 4 vCPUs (AMD EPYC).", "Together these used 3.3 vCPU-hours."]}}